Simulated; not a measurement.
{"formula": "Sr3GeO5", "space_group": "P4/ncc", "property": "point defect", "of": {"defect": "interstitial H"}, "method": {"name": "HSE06 supercell at one k-point, with the atoms held where r²SCAN left them after a search in PBEsol, and corrected for its size", "program": "VASP 6.6.1, with our DFT code for the band gap and the permittivities, and pydefect 0.10.1 for the correction", "known_error": "Hydrogen's levels were 0.09 eV from measured ones on average in eight semiconductors, though in wide gaps it came out deep where a shallow state is also seen."}, "notes": ["Charges from +1 to −1 were calculated, in a supercell of 72 atoms whose images lie 10.0 Å apart. There, at one mean-value k-point, away from Γ, VASP relaxed twelve defect structures with PBEsol, and then, with r²SCAN, the best at each charge that the defect held. A relaxation stops, often at its first step in the second functional, once it is predicted to gain under 4 meV more in the first or 8 meV in the second, and that gain is counted. One that runs out of steps may have up to 50 meV left. The size correction (after Kumagai and Oba) uses a static permittivity of 11.0 to 14.0 by axis.", "Only its likeliest places were calculated, so a lower one may have been missed. Only the nearest neighbours are listed, so longer bonds may be left out.", "The remaining notes are on the crystal's structure and ground state.", "The gap in r²SCAN is typically 20 to 30% too narrow, by our tests."], "caution": "Some of these results are doubtful; see the notes after them.", "values": {"host_band_gap_eV": 4.62, "stable_charges": [1, -1], "transition_levels": [{"charges": "+1/-1", "above_valence_band_eV": 3.62, "below_conduction_band_eV": 1.01}]}, "structure": {"origin_choice": 2, "cell": {"a": 7.074, "c": 11.116}, "sites": [["Sr", "4c", 0.25, 0.25, 0.0114], ["Sr", "8f", 0.0558, 0.9442, 0.25], ["Ge", "4b", 0.75, 0.25, 0], ["O", "4c", 0.25, 0.25, 0.2921], ["O", "16g", 0.0755, 0.663, 0.4023]], "relaxed_in": "r²SCAN", "starting_structure": "a calculated one from the Alexandria database"}, "ground_state": {"method": "r²SCAN", "program": "our DFT code", "energy_above_hull_meV_per_atom": 6, "magnetic_order": "none"}, "notes_on_the_results": {"notes": ["VASP then ran HSE06 on three of the defect's structures and on the perfect cell, with the atoms held. Those are the states that were stable in r²SCAN or might become so, and the hybrid hasn't tested any other charge. The valence-band top is the perfect cell's highest level, moved by r²SCAN's step from its k-point to the true top, and the gap of 4.6 eV is HSE06's by our DFT code.", "As the Fermi level rises through the gap, the defect's charge goes from +1 to −1. (+1/−1) lies 3.62 eV above the valence-band top and 1.01 eV below the conduction-band bottom. It takes more than one electron at once (negative U), and there the charge 0 lies 0.97 eV higher by a hydrogen-like estimate.", "Counting from the valence-band top, the study from r²SCAN's energies, in the same gap, has (+1/−1) at 3.53 eV.", "At a charge of +1, it has 1 O at 0.96 Å. At a charge of −1, it has 1 Ge at 1.63 Å and 2 Sr at 2.21 to 2.30 Å.", "HSE06 often makes so wide a gap too narrow, by a few tenths of an eV or, in the widest, by over 2 eV, so levels may lie further from one edge or both than is given, and one just inside the true gap may be missed."]}, "run_times": {"this_property": ["Our DFT code, r²SCAN single point (36 atoms, 16 k-points): 12 s on 4 vCPUs (Intel Xeon).", "Our DFT code, HSE06 single point with band energies (36 atoms, 18 k-points, bands at 1 k-point): 2.5 min on 16 vCPUs (Intel Xeon).", "Our DFT code, r²SCAN single point with band energies (36 atoms, 32 k-points, bands at 4 k-points): 21 s on 4 vCPUs (Intel Xeon).", "Our DFT code, r²SCAN DFPT Γ-point phonons, permittivity and Born charges with their ground state (36 atoms, 16 k-points, further k-points of its own for the field's response): 1.8 min on 16 vCPUs (AMD EPYC).", "pydefect, finite-size charge corrections, 17 runs: 2 to 5 s each on 4 vCPUs, summing to 44 s.", "Its runs, timed or not, include those on the perfect crystal, and the semilocal search for the defect's structures."]}}